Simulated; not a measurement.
{"formula": "Ag3NbSe4", "space_group": "P-43m", "property": "Bader charges", "method": {"name": "r²SCAN+rVV10, with Bader's analysis of the density", "program": "our DFT code", "known_error": "In our tests on over 100 crystals, our DFT code's and VASP's mean charges of an element differed by 0.01 e in the median, and by about 0.3 e at most, in perchlorates, where our DFT code's match a calculation with all the electrons."}, "notes": ["A Bader charge is not an oxidation state: in a salt it's usually smaller, and in an alloy it also counts how the atoms share the space.", "Our own script averages the atoms' charges, and gives any maximum of the density on a bond between two like atoms of a non-metal or metalloid to those atoms.", "The remaining notes are on the crystal's structure and ground state.", "r²SCAN+rVV10 puts Cu's and Ag's filled d levels too high, so such a compound's gap is typically 0.6 to 1.1 eV too narrow, and can close."], "values": {"mean_charges_e": {"Ag": 0.26, "Nb": 1.61, "Se": -0.6}, "mean_basin_volumes_Å3": {"Ag": 23.3, "Nb": 14.9, "Se": 35.1}}, "structure": {"cell": {"a": 6.126}, "sites": [["Ag", "3c", 0, 0.5, 0.5], ["Nb", "1b", 0.5, 0.5, 0.5], ["Se", "4e", 0.2658, 0.2658, 0.2658]], "relaxed_in": "r²SCAN+rVV10", "starting_structure": "a calculated one, made by putting other elements into a structure from the Materials Project or the Crystallography Open Database and relaxing it with the learned potential PET-OMat"}, "ground_state": {"method": "r²SCAN+rVV10", "program": "our DFT code", "energy_above_hull_meV_per_atom": 23, "magnetic_order": "none"}, "notes_on_the_results": {"notes": ["The basins leave out 2% of the cell, where the density is under 0.001 electrons per bohr³."]}, "run_times": {"this_property": ["Our DFT code, r²SCAN+rVV10 single point with Bader charges (8 atoms, 256 k-points): 15 s on 4 vCPUs (AMD EPYC)."]}}